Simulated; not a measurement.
{"formula": "NdZnAsO", "space_group": "P4/nmm", "property": "band gap", "method": {"name": "HSE06, without phonons or spin–orbit coupling", "program": "our DFT code", "known_error": "In our tests on six semiconductors with 4f electrons in the core, HSE06's gap was narrower than the measured one, mostly an edge of absorption, by 0.35 eV on average and by up to 0.6."}, "notes": ["Real 4f levels can lie within the gap, and absorb light below it.", "The remaining notes are on the crystal's structure and ground state.", "Nd is calculated as trivalent, with its 4f electrons held in the core, so their moment and levels are left out. Its PAW file is pslibrary's, regenerated with an added f projector that was set by agreement with VASP."], "structure": {"origin_choice": 2, "cell": {"a": 4.038, "c": 9.046}, "sites": [["Nd", "2c", 0.25, 0.25, 0.3693], ["Zn", "2a", 0.75, 0.25, 0], ["As", "2c", 0.25, 0.25, 0.8274], ["O", "2b", 0.75, 0.25, 0.5]], "relaxed_in": "r²SCAN", "starting_structure": "a calculated one from the Materials Project"}, "values": {"band_gap_eV": 1.61, "gap_type": "direct", "valence_top_at": "Γ", "conduction_bottom_at": "Γ", "least_direct_gap_eV": 1.61}, "measured": ["The measured optical gap is about 1.9 eV, at an unstated temperature, by optical measurement, taken here to be of the form with space group P4/nmm (Lincke et al., Zeitschrift für anorganische und allgemeine Chemie, 2009). The calculation holds the 4f electrons of Nd in the core, and so leaves out their levels, which may set a measured gap.", "A measured optical gap includes the effect of vibrations, which usually narrow it, by as much as 1 eV in the widest gaps. The exciton's binding lowers it too, and only some calculations include that. It can lie above a calculated one where the gap is indirect or forbidden, or where it is read from a Tauc plot, which depends on the kind of transition that is assumed."], "ground_state": {"method": "r²SCAN", "program": "our DFT code", "energy_above_hull_meV_per_atom": 0, "band_gap_eV": 1.2, "magnetic_order_without_4f_moments": "none"}, "run_times": {"this_property": ["Our DFT code, HSE06 single point with band energies (8 atoms, 147 k-points, bands at 2 k-points): 56 s on 16 vCPUs (AMD EPYC)."]}}